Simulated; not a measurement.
{"material": "amorphous SiO₂/largely crystalline HfO₂ with an oxide layer of 75% B and 25% Nb", "family": "dipole layers between amorphous silica and largely crystalline hafnia", "design": {"dopant": "Nb", "codopant": "B", "share": 75}, "added_cations_1e14_per_cm2": {"B": 5.44, "Nb": 1.81}, "method": "Learned potentials made this structure. NEP89 quenched the two films, and PET-MAD relaxed them, and then, with every mass set to 25 u, melted the middle of the stack at 5000 K, held it at 3200 K for 4.5 ps, cooled it to 1400 K in 9 ps and then to 100 K, and relaxed it. r²SCAN at 500 eV (PAW, Γ point, dipole correction) then relaxed it for up to 12 steps, towards 0.12 eV/Å. Atoms tagged 0 stayed where the potentials put them, and those tagged 2 moved as one body. The undoped stacks' and crystalline oxides' values were calculated beforehand in the DFT code, with the same PAW files. A threshold shift is the vacuum step of a blank, which is the same stack with a layer of HfO₂, less this stack's.", "check_against_measurements": "This method missed its check: for six elements, differences between mean shifts were 0.32 V off, where 0.25 was allowed and predicting no change gives 0.44. That supports a large change's direction, and not its size. The other quantities are unchecked. No measured shift was compared for B. No measured shift was compared for Nb.", "limits": "There is no silicon channel, gate metal or fixed charge, and the layer was put at the interface by hand. The potentials have no explicit long-range electrostatics. PET-MAD's energies favour large dipoles more than r²SCAN's do, so it probably exaggerates differences between layers. The slab's free faces can set its gap. The melt's height is fixed by an assumed volume for each oxide, which the added thickness mostly repeats.", "note": "This is one small glass. Its step scatters from glass to glass by 0.6 to 1.2 V, depending on the layer, so only the mean of many is a prediction. A state's shares are as the DFT code divides it among the atoms, and another division would give other shares.", "zero_of_the_shifts": "The blank only adds HfO₂ to HfO₂, which should shift nothing, yet its vacuum step lies 0.26 ± 0.05 V from that of the stack with no layer, for an unknown cause. So the zero of these shifts is unsure by about that much, and those from the blank were mostly more negative than the measured ones. This layer's mean shift is negative from the blank and positive from the stack with no layer, so the calculation doesn't show which way it moves a threshold.", "threshold_shift_of_all_cells_V": {"mean": -0.099, "standard_error": 0.079, "cells": 126, "mean_from_the_stack_with_no_layer": 0.168}, "r2SCAN": {"vacuum_step_hafnia_less_silica_eV": -0.415, "slab_gap_eV": 2.731, "highest_filled_state_shares": {"Si": 0.0, "O": 0.95, "Hf": 0.05, "B": 0.0, "Nb": 0.0}, "lowest_empty_state_shares": {"Si": 0.0, "O": 0.3, "Hf": 0.03, "B": 0.03, "Nb": 0.64}, "threshold_shift_V": -0.206, "largest_force_left_eV_per_angstrom": 0.112, "dopants": {"B": {"effective_coordination_number": 3.02, "oxygen_bond_angstrom": 1.377, "share_of_its_oxygens_on_Si": 0.5, "share_of_its_oxygens_on_Hf": 0.39}, "Nb": {"effective_coordination_number": 4.87, "oxygen_bond_angstrom": 1.935, "share_of_its_oxygens_on_Si": 0.0, "share_of_its_oxygens_on_Hf": 0.7}}, "Si_O_Si_bridges": 43, "oxygens_on_one_Si": 10, "O_O_bonds": 0}, "structure_from_the_learned_potentials": {"cell_angstrom": [10.5, 10.5, 29.0], "elements": "Si O O Si Si O O O O Si O O O Si O Si O Si O O O O Si O Si Si Si Si O O Si O O O Si Si Si Si O O O O Si O O O Si O O O O O O O O Si O O O O O O O O O Si O Si O Si O Si O O O Hf O O Hf O Hf Hf Hf O O Hf Hf O Hf O O O Hf O Hf O O O O O Hf Hf O O Hf O Hf O O O O O O Hf Hf O O Hf O O O O O Hf O Hf O O O Hf O Hf O O O Hf Hf O O Hf O O O O O B Nb O B O O O B O O O O B O B O O O Nb B O", "tags": "0111101011101010110111000111001100110100100001010011111111011110001000012122112121212112222112111121222122111121111221221211222222122112121121211111111111111111111111", "positions_angstrom": [[6.169, 8.598, 8.457], [7.26, 3.792, 18.51], [9.961, 3.069, 9.838], [9.358, 10.011, 10.821], [6.612, 7.264, 13.744], [3.147, 6.063, 6.698], [3.149, 5.348, 10.909], [7.966, 6.501, 5.954], [5.656, 8.409, 9.996], [7.133, 4.779, 12.04], [8.65, 3.762, 14.785], [3.481, 0.656, 8.117], [4.249, 5.013, 13.416], [1.668, 5.991, 7.388], [7.903, 9.617, 11.474], [1.436, 3.488, 6.088], [4.444, 4.134, 17.805], [1.602, 0.245, 12.236], [7.749, 8.847, 8.648], [0.409, 5.077, 14.694], [5.004, 1.242, 10.138], [1.742, 7.444, 11.423], [9.06, 3.06, 6.434], [9.16, 4.525, 7.079], [2.323, 1.757, 8.305], [9.903, 4.138, 11.036], [4.233, 4.6, 11.845], [1.821, 6.163, 10.441], [2.502, 4.258, 5.075], [5.231, 5.897, 5.298], [8.758, 7.802, 9.369], [8.372, 4.644, 11.036], [0.892, 1.212, 8.827], [1.892, 6.64, 8.868], [6.841, 8.391, 11.132], [10.149, 3.757, 14.175], [6.396, 6.218, 6.442], [1.914, 7.84, 12.983], [6.425, 4.864, 7.379], [9.197, 1.808, 7.468], [7.383, 5.973, 13.121], [5.918, 7.503, 7.297], [6.14, 3.351, 6.802], [2.119, 2.193, 6.753], [5.834, 2.175, 7.871], [2.918, 2.751, 9.455], [3.899, 4.96, 5.725], [0.556, 7.507, 13.832], [10.445, 3.09, 5.494], [4.702, 3.563, 6.053], [9.592, 6.933, 16.12], [2.629, 0.721, 11.094], [0.474, 5.291, 10.681], [10.215, 3.598, 12.561], [5.342, 6.831, 14.619], [3.637, 1.932, 10.691], [5.726, 4.901, 11.249], [8.979, 0.687, 9.796], [7.493, 2.953, 5.919], [3.942, 3.0, 11.85], [7.854, 7.204, 10.596], [9.934, 8.701, 10.024], [0.047, 0.01, 11.807], [9.209, 6.753, 8.285], [0.376, 6.528, 6.467], [5.028, 0.92, 8.536], [5.594, 2.036, 16.65], [9.854, 1.72, 8.95], [5.696, 10.062, 8.036], [9.309, 6.097, 6.837], [1.32, 4.409, 7.448], [0.346, 6.626, 15.178], [7.258, 10.083, 22.107], [7.811, 6.674, 18.679], [2.004, 2.348, 23.872], [5.508, 3.719, 22.397], [5.953, 8.828, 20.227], [7.608, 9.49, 17.749], [3.76, 6.303, 23.5], [2.588, 9.94, 17.78], [2.008, 3.718, 22.399], [5.548, 2.509, 18.843], [9.007, 8.969, 22.4], [5.396, 0.88, 20.121], [5.51, 5.158, 23.923], [7.354, 10.373, 19.885], [10.461, 0.331, 16.603], [7.256, 7.557, 21.916], [0.26, 6.304, 23.5], [0.255, 7.556, 21.915], [9.008, 7.599, 23.873], [0.065, 9.355, 18.016], [3.546, 0.748, 16.621], [5.51, 10.408, 23.922], [0.394, 5.167, 19.802], [1.687, 0.657, 15.498], [8.779, 1.467, 16.643], [8.995, 4.508, 20.37], [2.005, 7.598, 23.875], [7.105, 1.286, 18.416], [2.007, 8.968, 22.401], [7.26, 6.304, 23.499], [3.752, 7.556, 21.916], [5.378, 4.018, 20.252], [0.258, 1.055, 23.497], [0.258, 10.082, 22.109], [0.224, 0.196, 19.902], [3.72, 1.632, 18.376], [1.928, 1.062, 20.355], [7.767, 8.118, 14.49], [0.254, 2.306, 21.913], [3.571, 5.549, 15.598], [8.975, 1.312, 19.978], [7.169, 5.285, 19.854], [9.076, 7.838, 17.806], [9.008, 10.407, 23.923], [3.751, 2.306, 21.914], [3.619, 5.202, 19.604], [0.26, 4.833, 22.11], [2.009, 10.407, 23.924], [2.078, 4.004, 20.178], [5.505, 2.349, 23.868], [1.749, 9.134, 20.24], [1.908, 7.988, 18.626], [2.011, 5.156, 23.925], [3.758, 1.055, 23.498], [9.005, 2.349, 23.869], [3.758, 4.832, 22.11], [5.506, 7.599, 23.871], [9.008, 3.72, 22.397], [9.501, 9.538, 15.347], [7.259, 1.056, 23.496], [3.757, 10.082, 22.11], [3.119, 6.346, 17.802], [0.107, 6.913, 18.74], [5.507, 8.97, 22.399], [3.466, 0.098, 19.781], [7.253, 2.308, 21.913], [10.372, 4.091, 18.248], [9.051, 2.624, 18.381], [9.009, 5.158, 23.923], [9.011, 9.25, 20.242], [7.259, 4.835, 22.107], [5.13, 10.053, 16.436], [3.158, 7.129, 13.685], [1.327, 1.605, 14.534], [4.648, 3.816, 15.947], [0.371, 2.49, 14.941], [8.265, 9.336, 14.839], [1.675, 6.955, 16.143], [6.365, 4.056, 15.215], [5.287, 6.539, 19.747], [2.803, 6.254, 16.502], [3.956, 8.477, 19.179], [7.378, 10.412, 14.885], [0.308, 1.426, 18.226], [3.421, 2.582, 15.45], [5.073, 7.909, 19.69], [6.042, 8.105, 12.485], [4.115, 6.241, 14.165], [2.146, 6.465, 20.023], [2.143, 9.44, 13.002], [1.684, 1.506, 13.254], [6.816, 0.388, 16.619], [7.37, 3.744, 14.33], [7.076, 3.464, 13.023]]}, "structure_after_r2SCAN": {"cell_angstrom": [10.5, 10.5, 29.0], "elements": "Si O O Si Si O O O O Si O O O Si O Si O Si O O O O Si O Si Si Si Si O O Si O O O Si Si Si Si O O O O Si O O O Si O O O O O O O O Si O O O O O O O O O Si O Si O Si O Si O O O Hf O O Hf O Hf Hf Hf O O Hf Hf O Hf O O O Hf O Hf O O O O O Hf Hf O O Hf O Hf O O O O O O Hf Hf O O Hf O O O O O Hf O Hf O O O Hf O Hf O O O Hf Hf O O Hf O O O O O B Nb O B O O O B O O O O B O B O O O Nb B O", "tags": "0111101011101010110111000111001100110100100001010011111111011110001000012122112121212112222112111121222122111121111221221211222222122112121121211111111111111111111111", "positions_angstrom": [[6.169, 8.598, 8.457], [6.943, 3.506, 18.474], [9.945, 3.068, 9.829], [9.324, 10.003, 10.825], [6.52, 7.156, 13.72], [3.147, 6.063, 6.698], [2.996, 5.261, 10.866], [7.966, 6.501, 5.954], [5.652, 8.394, 9.986], [6.994, 4.692, 11.97], [8.434, 3.651, 14.706], [3.481, 0.656, 8.117], [4.1, 5.024, 13.344], [1.668, 5.991, 7.388], [7.868, 9.598, 11.473], [1.436, 3.488, 6.088], [4.186, 3.842, 17.818], [1.545, 0.226, 12.28], [7.749, 8.847, 8.648], [0.119, 5.096, 14.742], [4.978, 1.222, 10.142], [1.661, 7.381, 11.489], [9.06, 3.06, 6.434], [9.16, 4.525, 7.079], [2.323, 1.757, 8.305], [9.793, 4.155, 11.006], [4.116, 4.574, 11.801], [1.715, 6.153, 10.44], [2.502, 4.258, 5.075], [5.231, 5.897, 5.298], [8.746, 7.794, 9.374], [8.235, 4.571, 10.959], [0.892, 1.212, 8.827], [1.892, 6.64, 8.868], [6.818, 8.359, 11.144], [9.955, 3.755, 14.163], [6.396, 6.218, 6.442], [1.808, 7.804, 13.051], [6.425, 4.864, 7.379], [9.197, 1.808, 7.468], [7.258, 5.863, 13.066], [5.918, 7.503, 7.297], [6.14, 3.351, 6.802], [2.119, 2.193, 6.753], [5.834, 2.175, 7.871], [2.912, 2.728, 9.465], [3.899, 4.96, 5.725], [0.45, 7.502, 13.906], [10.445, 3.09, 5.494], [4.702, 3.563, 6.053], [9.45, 7.002, 16.24], [2.592, 0.701, 11.147], [0.314, 5.349, 10.616], [10.101, 3.662, 12.541], [5.253, 6.735, 14.609], [3.604, 1.892, 10.712], [5.595, 4.883, 11.175], [8.976, 0.676, 9.785], [7.493, 2.953, 5.919], [3.883, 2.966, 11.862], [7.842, 7.189, 10.592], [9.914, 8.696, 10.032], [-0.0, 0.005, 11.816], [9.209, 6.753, 8.285], [0.376, 6.528, 6.467], [5.028, 0.92, 8.536], [5.39, 1.822, 16.648], [9.854, 1.72, 8.95], [5.696, 10.062, 8.036], [9.309, 6.097, 6.837], [1.32, 4.409, 7.448], [0.154, 6.633, 15.254], [6.958, 9.673, 22.083], [7.575, 6.317, 18.758], [1.705, 1.938, 23.848], [5.209, 3.309, 22.373], [5.663, 8.466, 20.21], [7.337, 9.232, 17.754], [3.46, 5.893, 23.476], [2.337, 9.643, 17.713], [1.708, 3.308, 22.375], [5.261, 2.193, 18.832], [8.708, 8.56, 22.376], [5.116, 0.528, 20.097], [5.211, 4.748, 23.899], [7.052, 10.058, 19.874], [10.22, 0.138, 16.654], [6.957, 7.148, 21.891], [-0.04, 5.894, 23.476], [-0.044, 7.146, 21.891], [8.708, 7.189, 23.849], [-0.184, 9.142, 18.043], [3.288, 0.487, 16.599], [5.21, 9.998, 23.898], [0.113, 4.86, 19.825], [1.403, 0.604, 15.543], [8.524, 1.249, 16.701], [8.7, 3.982, 20.318], [1.706, 7.188, 23.851], [6.837, 1.008, 18.446], [1.708, 8.558, 22.377], [6.96, 5.894, 23.475], [3.453, 7.146, 21.892], [5.088, 3.66, 20.259], [-0.041, 0.645, 23.473], [-0.042, 9.672, 22.085], [-0.049, -0.121, 19.916], [3.456, 1.322, 18.356], [1.671, 0.723, 20.334], [7.712, 7.972, 14.442], [-0.045, 1.896, 21.889], [3.448, 5.391, 15.6], [8.67, 0.918, 20.027], [6.864, 4.928, 19.868], [8.797, 7.632, 18.041], [8.708, 9.998, 23.899], [3.452, 1.896, 21.89], [3.322, 4.86, 19.62], [-0.04, 4.424, 22.086], [1.709, 9.997, 23.9], [1.764, 3.667, 20.168], [5.206, 1.939, 23.844], [1.485, 8.802, 20.212], [1.651, 7.656, 18.589], [1.711, 4.746, 23.9], [3.459, 0.645, 23.474], [8.706, 1.939, 23.845], [3.459, 4.423, 22.085], [5.206, 7.189, 23.847], [8.709, 3.31, 22.373], [9.37, 9.538, 15.192], [6.959, 0.646, 23.472], [3.458, 9.672, 22.086], [2.832, 5.969, 17.827], [-0.147, 6.639, 18.816], [5.208, 8.56, 22.374], [3.194, -0.248, 19.754], [6.954, 1.898, 21.888], [10.107, 3.853, 18.233], [8.786, 2.392, 18.499], [8.71, 4.748, 23.899], [8.7, 8.819, 20.155], [6.96, 4.425, 22.083], [4.899, 9.845, 16.414], [3.045, 7.123, 13.794], [1.127, 1.576, 14.574], [4.458, 3.588, 15.97], [0.212, 2.517, 14.918], [8.129, 9.229, 14.783], [1.534, 6.83, 16.192], [6.125, 3.831, 15.121], [5.008, 6.185, 19.716], [2.626, 6.025, 16.504], [3.678, 8.127, 19.138], [7.146, 10.214, 14.88], [0.017, 1.207, 18.318], [3.231, 2.387, 15.438], [4.79, 7.554, 19.658], [5.991, 8.043, 12.47], [4.008, 6.186, 14.161], [1.876, 6.134, 20.028], [2.066, 9.404, 13.027], [1.572, 1.464, 13.314], [6.596, 0.165, 16.62], [7.159, 3.602, 14.246], [6.893, 3.364, 12.918]]}, "run_times": ["melt and quench of 2 cells with the learned potential PET-MAD, 64 runs (166 atoms): 2,622 to 7,358 s each on 4 vCPUs (AMD EPYC, Intel Xeon).", "r²SCAN relaxation, 128 runs (166 atoms): 108 to 1,376 s each on 16 vCPUs (AMD EPYC, Intel Xeon).", "HSE06 single point, 4 runs (166 atoms): 600 to 848 s each on 16 vCPUs (AMD EPYC, Intel Xeon)."]}